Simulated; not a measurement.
{"formula": "KAgCu2Cl4", "space_group": "I222", "property": "band gap", "method": {"name": "HSE06, without phonons or spin–orbit coupling, but for the values that name the coupling", "program": "dft", "known_error": "In our tests on 80 compounds of Cu or Ag, HSE06 missed the measured gap by 0.35 eV on average, and was usually too narrow."}, "notes": ["Coordinates of k are in the reciprocal axes of the conventional cell.", "The remaining notes are on the crystal's structure and ground state.", "r²SCAN binds monovalent Cu in halides too weakly against divalent Cu and the metal, by 0.3 to 0.5 eV for each Cu atom in our tests against measurement. So it makes the real CuCl, CuBr and CuI unstable, and halides with less Cu too stable."], "structure": {"cell": {"a": 6.685, "b": 7.366, "c": 7.576}, "sites": [["K", "2a", 0, 0, 0], ["Ag", "2c", 0, 0, 0.5], ["Cu", "4j", 0, 0.5, 0.1702], ["Cl", "8k", 0.2456, 0.3152, 0.8097]], "relaxed_in": "r²SCAN+rVV10", "starting_structure": "a calculated one from the Alexandria database"}, "values": {"band_gap_eV": 3.11, "gap_type": "indirect", "valence_top_at": "zone-boundary point k = (0, 0, 1)", "conduction_bottom_at": "Γ", "least_direct_gap_eV": 4.12, "least_direct_gap_at": "Γ", "band_gap_with_spin_orbit_eV": 3.1}, "ground_state": {"method": "r²SCAN+rVV10", "program": "dft", "energy_above_hull_meV_per_atom": 33, "band_gap_eV": 1.96, "magnetic_order": "none"}, "notes_on_the_results": {"notes": ["The gap with spin–orbit coupling is HSE06's, less the 0.01 eV that the coupling takes from the gap in r²SCAN on this structure."]}, "run_times": {"this_property": ["HSE06 single point with band energies (8 atoms, 45 k-points, bands at 3 k-points): 23 s on 16 vCPUs (Intel Xeon).", "r²SCAN single point, 2 runs (8 atoms): 10 s (45 k-points) and 25 s (6×6×6 k-mesh) on 4 vCPUs (Intel Xeon).", "r²SCAN single point with band energies, 2 runs (8 atoms, 45 k-points): 12 s (bands at 8 k-points) and 27 s (bands at 70 k-points) on 4 vCPUs (Intel Xeon).", "r²SCAN+SOC single point with band energies (8 atoms, 45 k-points, with a search for the band edges over many further k-points): 33 s on 16 vCPUs (Intel Xeon).", "Together these used 20 vCPU-minutes.", "Of these, the runs added for a study of the band edges with spin–orbit coupling (methods run: r²SCAN, r²SCAN+SOC) used 14 vCPU-minutes.", "A calculation may also rest on runs that weren't added for it."]}}